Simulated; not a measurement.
{"material": "amorphous Si₀.₆In₀.₄O₁.₈ on 4H-SiC", "family": "amorphous insulators on GaN and silicon carbide", "design": {"channel": "4H-SiC", "host": "Si", "guest": "In", "share": 0.4, "nitrogen": 0}, "what": "one periodic stack of amorphous Si₀.₆In₀.₄O₁.₈ and 4H-SiC(0001), with two interfaces", "formula": "In16C120H24O84Si144", "method": "Quenched from the melt with the learned potential PET-MAD, and partly relaxed in r²SCAN with the channel's inner planes held. The barriers use this stack's line-up, HSE06 edges for the channel, and dielectric-dependent PBE0 edges for the vibrating glass. The channel is two mirrored halves, whose backs are capped with hydrogen and face each other across a gap.", "check_against_measurements": {"summary": "Barriers for holes were compared with 18 photoemission values from three groups, mostly of simple oxides on GaN. A change of insulator within one group's values was 0.63 eV off, against 1.03 eV for predicting no change, but among the metal oxides alone it was hardly better than predicting no change. Barriers for electrons failed the same check (1.6 eV off, no better than no change), and oxynitrides, the interface's own dipole and the other properties are unchecked.", "properties": {"barrier for holes": {"bar": "missed, with an error in a change of 0.63 eV, where 0.5 was allowed and predicting no change gives 1.03", "least_change_taken_as_resolved": "0.65 eV"}}, "failed": {"barrier for electrons": "an error in a change of 1.63 eV, against a bar of 0.50 and 1.60 for predicting no change"}}, "known_limit": "Against 12 measured cases on GaN and SiC, ten of this method's conduction edges were within about 0.8 eV, as often high as low. MgO's was about 3 eV too low, and that of an oxide of Al and Ti 1.5 eV too high. So a change in the barrier for electrons between insulators was no better than predicting none.", "caveats": ["By our own rule, a cell is partly crystallised if its cations' strongest Bragg peak is over half a perfect crystal's. Glassy ones have 0.15 to 0.4 of it, and some lie between.", "The hybrid's gaps of these glasses can miss those of real films by about 2 eV either way. Silica's is 9.9 eV against a measured 8.9 (Afanas'ev and Stesmans, 2000), and MgO's barriers on GaN are 2.3 eV for holes and 0.1 for electrons, against a measured 1.2 and 2.8 (Supardan and colleagues, 2019)."], "against_photoemission": "This very pair wasn't compared. In the check's SiO₂ on 4H-SiC, the insulator's conduction edge over the channel's valence edge is 0.13 eV above one group's measured value, and the barrier for holes is 0.88 eV above one group's measured value. This design may miss by another amount.", "quench_ps": 13.8, "partly_crystallised": false, "strongest_bragg_peak_of_the_cations": 0.159, "barriers_ev": {"electrons": -0.627, "holes": 3.25}, "r2scan_gap_at_one_k_point_ev": 1.982, "largest_force_left_ev_angstrom": 0.083, "structure_from_learned_potential": {"lattice_angstrom": [[9.228, 5.328, 0.0], [-9.228, 5.328, 0.0], [0.0, 0.0, 46.654]], "sites_fractional": [["Si", 0.0022, 0.5018, 0.5861], ["Si", 0.1613, 0.8324, 0.586], ["Si", 0.0074, 0.0068, 0.587], ["Si", 0.1684, 0.3379, 0.5871], ["Si", 0.3357, 0.6707, 0.5888], ["Si", 0.3331, 0.1675, 0.5879], ["Si", 0.5009, 0.5022, 0.5873], ["Si", 0.6674, 0.8393, 0.5871], ["Si", 0.4943, 0.0013, 0.5885], ["Si", 0.6713, 0.3394, 0.5883], ["Si", 0.8316, 0.6716, 0.5875], ["Si", 0.833, 0.167, 0.5876], ["C", 0.1694, 0.6679, 0.5738], ["C", 0.33, 0.0003, 0.5736], ["C", 0.1702, 0.1721, 0.5735], ["C", 0.3357, 0.5052, 0.5743], ["C", 0.4997, 0.8366, 0.5744], ["C", 0.5022, 0.3354, 0.5745], ["C", 0.6655, 0.671, 0.5742], ["C", 0.8364, 0.0031, 0.5743], ["C", 0.6662, 0.1683, 0.5753], ["C", 0.8358, 0.5051, 0.574], ["C", 0.9977, 0.8364, 0.5733], ["C", 0.9982, 0.333, 0.5739], ["Si", 0.1677, 0.6669, 0.5334], ["Si", 0.3328, 0.0001, 0.5335], ["Si", 0.1675, 0.1675, 0.5334], ["Si", 0.3339, 0.5013, 0.5337], ["Si", 0.4994, 0.8335, 0.5338], ["Si", 0.5003, 0.3334, 0.5338], ["Si", 0.6663, 0.6675, 0.5336], ["Si", 0.8339, 0.0005, 0.5335], ["Si", 0.6664, 0.1669, 0.5341], ["Si", 0.8335, 0.5008, 0.5336], ["Si", 0.9995, 0.8339, 0.5333], ["Si", 0.9992, 0.3327, 0.5334], ["C", 0.1667, 0.5, 0.52], ["C", 0.3333, 0.8333, 0.52], ["C", 0.1667, 1.0, 0.52], ["C", 0.3333, 0.3333, 0.52], ["C", 0.5, 0.6667, 0.52], ["C", 0.5, 0.1667, 0.52], ["C", 0.6667, 0.5, 0.52], ["C", 0.8333, 0.8333, 0.52], ["C", 0.6667, 1.0, 0.52], ["C", 0.8333, 0.3333, 0.52], ["C", 0.0, 0.6667, 0.52], ["C", 0.0, 0.1667, 0.52], ["Si", 0.1667, 0.5, 0.4795], ["Si", 0.3333, 0.8333, 0.4795], ["Si", 0.1667, 1.0, 0.4795], ["Si", 0.3333, 0.3333, 0.4795], ["Si", 0.5, 0.6667, 0.4795], ["Si", 0.5, 0.1667, 0.4795], ["Si", 0.6667, 0.5, 0.4795], ["Si", 0.8333, 0.8333, 0.4795], ["Si", 0.6667, 1.0, 0.4795], ["Si", 0.8333, 0.3333, 0.4795], ["Si", 0.0, 0.6667, 0.4795], ["Si", 0.0, 0.1667, 0.4795], ["C", 0.1667, 0.6667, 0.4659], ["C", 0.3333, 0.0, 0.4659], ["C", 0.1667, 0.1667, 0.4659], ["C", 0.3333, 0.5, 0.4659], ["C", 0.5, 0.8333, 0.4659], ["C", 0.5, 0.3333, 0.4659], ["C", 0.6667, 0.6667, 0.4659], ["C", 0.8333, 0.0, 0.4659], ["C", 0.6667, 0.1667, 0.4659], ["C", 0.8333, 0.5, 0.4659], ["C", 0.0, 0.8333, 0.4659], ["C", 0.0, 0.3333, 0.4659], ["Si", 0.1667, 0.6667, 0.4255], ["Si", 0.3333, 0.0, 0.4255], ["Si", 0.1667, 0.1667, 0.4255], ["Si", 0.3333, 0.5, 0.4255], ["Si", 0.5, 0.8333, 0.4255], ["Si", 0.5, 0.3333, 0.4255], ["Si", 0.6667, 0.6667, 0.4255], ["Si", 0.8333, 0.0, 0.4255], ["Si", 0.6667, 0.1667, 0.4255], ["Si", 0.8333, 0.5, 0.4255], ["Si", 0.0, 0.8333, 0.4255], ["Si", 0.0, 0.3333, 0.4255], ["C", 1.0, 0.5, 0.4121], ["C", 0.1667, 0.8333, 0.4121], ["C", 0.0, 0.0, 0.4121], ["C", 0.1667, 0.3333, 0.4121], ["C", 0.3333, 0.6667, 0.4121], ["C", 0.3333, 0.1667, 0.4121], ["C", 0.5, 0.5, 0.4121], ["C", 0.6667, 0.8333, 0.4121], ["C", 0.5, 1.0, 0.4121], ["C", 0.6667, 0.3333, 0.4121], ["C", 0.8333, 0.6667, 0.4121], ["C", 0.8333, 0.1667, 0.4121], ["Si", 1.0, 0.5, 0.3715], ["Si", 0.1667, 0.8333, 0.3715], ["Si", 0.0, 0.0, 0.3715], ["Si", 0.1667, 0.3333, 0.3715], ["Si", 0.3333, 0.6667, 0.3715], ["Si", 0.3333, 0.1667, 0.3715], ["Si", 0.5, 0.5, 0.3715], ["Si", 0.6667, 0.8333, 0.3715], ["Si", 0.5, 1.0, 0.3715], ["Si", 0.6667, 0.3333, 0.3715], ["Si", 0.8333, 0.6667, 0.3715], ["Si", 0.8333, 0.1667, 0.3715], ["C", 0.1667, 0.6667, 0.358], ["C", 0.3333, 0.0, 0.358], ["C", 0.1667, 0.1667, 0.358], ["C", 0.3333, 0.5, 0.358], ["C", 0.5, 0.8333, 0.358], ["C", 0.5, 0.3333, 0.358], ["C", 0.6667, 0.6667, 0.358], ["C", 0.8333, 0.0, 0.358], ["C", 0.6667, 0.1667, 0.358], ["C", 0.8333, 0.5, 0.358], ["C", 0.0, 0.8333, 0.358], ["C", 0.0, 0.3333, 0.358], ["H", 0.1667, 0.6667, 0.3351], ["H", 0.3333, 0.0, 0.3351], ["H", 0.1667, 0.1667, 0.3351], ["H", 0.3333, 0.5, 0.3351], ["H", 0.5, 0.8333, 0.3351], ["H", 0.5, 0.3333, 0.3351], ["H", 0.6667, 0.6667, 0.3351], ["H", 0.8333, 0.0, 0.3351], ["H", 0.6667, 0.1667, 0.3351], ["H", 0.8333, 0.5, 0.3351], ["H", 0.0, 0.8333, 0.3351], ["H", 0.0, 0.3333, 0.3351], ["Si", 0.9995, 0.4977, 0.0003], ["Si", 0.1646, 0.8353, 0.0012], ["Si", 0.9951, 0.0028, 0.9988], ["Si", 0.1695, 0.3382, 0.0009], ["Si", 0.3271, 0.6609, 0.0002], ["Si", 0.3344, 0.1672, 0.0], ["Si", 0.5006, 0.4992, 1.0], ["Si", 0.6644, 0.8306, 0.9986], ["Si", 0.4981, 0.0007, 0.0001], ["Si", 0.6634, 0.3301, 0.9992], ["Si", 0.835, 0.6707, 0.9985], ["Si", 0.8378, 0.1648, 0.9997], ["C", 0.1638, 0.667, 0.0139], ["C", 0.3325, 0.0006, 0.0142], ["C", 0.166, 0.1673, 0.012], ["C", 0.3348, 0.5011, 0.0143], ["C", 0.4961, 0.8317, 0.012], ["C", 0.4996, 0.3319, 0.0139], ["C", 0.6679, 0.6666, 0.0133], ["C", 0.8307, 0.9975, 0.0137], ["C", 0.6687, 0.1659, 0.0127], ["C", 0.8317, 0.4999, 0.0115], ["C", 0.9987, 0.8372, 0.0129], ["C", 0.0005, 0.3331, 0.0143], ["Si", 0.1663, 0.6666, 0.0541], ["Si", 0.3334, 0.0002, 0.0542], ["Si", 0.1665, 0.1666, 0.0535], ["Si", 0.3338, 0.5004, 0.0542], ["Si", 0.4993, 0.833, 0.0533], ["Si", 0.5001, 0.3331, 0.0539], ["Si", 0.6672, 0.6668, 0.0535], ["Si", 0.8328, 0.9992, 0.0538], ["Si", 0.6672, 0.1665, 0.0536], ["Si", 0.8325, 0.4999, 0.0532], ["Si", 0.9991, 0.8342, 0.0537], ["Si", 1.0, 0.3332, 0.0542], ["C", 0.1667, 0.5, 0.0673], ["C", 0.3333, 0.8333, 0.0673], ["C", 0.1667, 1.0, 0.0673], ["C", 0.3333, 0.3333, 0.0673], ["C", 0.5, 0.6667, 0.0673], ["C", 0.5, 0.1667, 0.0673], ["C", 0.6667, 0.5, 0.0673], ["C", 0.8333, 0.8333, 0.0673], ["C", 0.6667, 1.0, 0.0673], ["C", 0.8333, 0.3333, 0.0673], ["C", 0.0, 0.6667, 0.0673], ["C", 0.0, 0.1667, 0.0673], ["Si", 0.1667, 0.5, 0.1079], ["Si", 0.3333, 0.8333, 0.1079], ["Si", 0.1667, 1.0, 0.1079], ["Si", 0.3333, 0.3333, 0.1079], ["Si", 0.5, 0.6667, 0.1079], ["Si", 0.5, 0.1667, 0.1079], ["Si", 0.6667, 0.5, 0.1079], ["Si", 0.8333, 0.8333, 0.1079], ["Si", 0.6667, 1.0, 0.1079], ["Si", 0.8333, 0.3333, 0.1079], ["Si", 0.0, 0.6667, 0.1079], ["Si", 0.0, 0.1667, 0.1079], ["C", 0.1667, 0.6667, 0.1215], ["C", 0.3333, 0.0, 0.1215], ["C", 0.1667, 0.1667, 0.1215], ["C", 0.3333, 0.5, 0.1215], ["C", 0.5, 0.8333, 0.1215], ["C", 0.5, 0.3333, 0.1215], ["C", 0.6667, 0.6667, 0.1215], ["C", 0.8333, 0.0, 0.1215], ["C", 0.6667, 0.1667, 0.1215], ["C", 0.8333, 0.5, 0.1215], ["C", 0.0, 0.8333, 0.1215], ["C", 0.0, 0.3333, 0.1215], ["Si", 0.1667, 0.6667, 0.1619], ["Si", 0.3333, 0.0, 0.1619], ["Si", 0.1667, 0.1667, 0.1619], ["Si", 0.3333, 0.5, 0.1619], ["Si", 0.5, 0.8333, 0.1619], ["Si", 0.5, 0.3333, 0.1619], ["Si", 0.6667, 0.6667, 0.1619], ["Si", 0.8333, 0.0, 0.1619], ["Si", 0.6667, 0.1667, 0.1619], ["Si", 0.8333, 0.5, 0.1619], ["Si", 0.0, 0.8333, 0.1619], ["Si", 0.0, 0.3333, 0.1619], ["C", 1.0, 0.5, 0.1753], ["C", 0.1667, 0.8333, 0.1753], ["C", 0.0, 0.0, 0.1753], ["C", 0.1667, 0.3333, 0.1753], ["C", 0.3333, 0.6667, 0.1753], ["C", 0.3333, 0.1667, 0.1753], ["C", 0.5, 0.5, 0.1753], ["C", 0.6667, 0.8333, 0.1753], ["C", 0.5, 1.0, 0.1753], ["C", 0.6667, 0.3333, 0.1753], ["C", 0.8333, 0.6667, 0.1753], ["C", 0.8333, 0.1667, 0.1753], ["Si", 1.0, 0.5, 0.2159], ["Si", 0.1667, 0.8333, 0.2159], ["Si", 0.0, 0.0, 0.2159], ["Si", 0.1667, 0.3333, 0.2159], ["Si", 0.3333, 0.6667, 0.2159], ["Si", 0.3333, 0.1667, 0.2159], ["Si", 0.5, 0.5, 0.2159], ["Si", 0.6667, 0.8333, 0.2159], ["Si", 0.5, 1.0, 0.2159], ["Si", 0.6667, 0.3333, 0.2159], ["Si", 0.8333, 0.6667, 0.2159], ["Si", 0.8333, 0.1667, 0.2159], ["C", 0.1667, 0.6667, 0.2294], ["C", 0.3333, 0.0, 0.2294], ["C", 0.1667, 0.1667, 0.2294], ["C", 0.3333, 0.5, 0.2294], ["C", 0.5, 0.8333, 0.2294], ["C", 0.5, 0.3333, 0.2294], ["C", 0.6667, 0.6667, 0.2294], ["C", 0.8333, 0.0, 0.2294], ["C", 0.6667, 0.1667, 0.2294], ["C", 0.8333, 0.5, 0.2294], ["C", 0.0, 0.8333, 0.2294], ["C", 0.0, 0.3333, 0.2294], ["H", 0.1667, 0.6667, 0.2523], ["H", 0.3333, 0.0, 0.2523], ["H", 0.1667, 0.1667, 0.2523], ["H", 0.3333, 0.5, 0.2523], ["H", 0.5, 0.8333, 0.2523], ["H", 0.5, 0.3333, 0.2523], ["H", 0.6667, 0.6667, 0.2523], ["H", 0.8333, 0.0, 0.2523], ["H", 0.6667, 0.1667, 0.2523], ["H", 0.8333, 0.5, 0.2523], ["H", 0.0, 0.8333, 0.2523], ["H", 0.0, 0.3333, 0.2523], ["O", 0.2951, 0.3802, 0.9006], ["O", 0.0049, 0.4989, 0.6215], ["Si", 0.0915, 0.8587, 0.8172], ["O", 0.7643, 0.5286, 0.8258], ["O", 0.2443, 0.4867, 0.6773], ["Si", 0.7566, 0.072, 0.731], ["Si", 0.8596, 0.1981, 0.7943], ["O", 0.8205, 0.7929, 0.9088], ["O", 0.4208, 0.39, 0.675], ["O", 0.3585, 0.8251, 0.7616], ["Si", 0.951, 0.1322, 0.939], ["O", 0.7457, 0.5508, 0.7714], ["O", 0.6815, 0.7141, 0.8081], ["O", 0.0489, 0.7996, 0.8494], ["Si", 0.6665, 0.5102, 0.7409], ["Si", 0.1889, 0.213, 0.891], ["In", 0.207, 0.7777, 0.8679], ["In", 0.5287, 0.7221, 0.832], ["O", 0.8609, 0.16, 0.9655], ["O", 0.3309, 0.1633, 0.6227], ["O", 0.3411, 0.6805, 0.6254], ["O", 0.1525, 0.0305, 0.8141], ["O", 0.2921, 0.3246, 0.8147], ["O", 0.3519, 0.165, 0.9648], ["O", 0.8342, 0.2321, 0.7142], ["O", 0.8704, 0.2303, 0.8616], ["In", 0.5289, 0.1053, 0.8274], ["O", 0.7474, 0.4422, 0.7202], ["Si", 0.7998, 0.9181, 0.8931], ["O", 0.0884, 0.7278, 0.6747], ["O", 0.6435, 0.0101, 0.6668], ["O", 0.6702, 0.8592, 0.6227], ["Si", 0.748, 0.0, 0.6437], ["O", 0.4302, 0.1774, 0.8014], ["Si", 0.7319, 0.7814, 0.7041], ["O", 0.1158, 0.2191, 0.6689], ["O", 0.4859, 0.1569, 0.9167], ["O", 0.6394, 0.3027, 0.9641], ["O", 0.4801, 0.9967, 0.623], ["O", 0.2863, 0.1448, 0.882], ["O", 0.6067, 0.7424, 0.6808], ["In", 0.312, 0.9358, 0.7336], ["O", 0.782, 0.9411, 0.7199], ["Si", 0.9434, 0.1376, 0.8505], ["In", 0.655, 0.6551, 0.9415], ["In", 0.6836, 0.4878, 0.8684], ["O", 0.4001, 0.994, 0.865], ["O", 0.3831, 0.1427, 0.7232], ["O", 0.9884, 0.0135, 0.9626], ["O", 0.8022, 0.1101, 0.7644], ["O", 0.8157, 0.0336, 0.917], ["Si", 0.0443, 0.832, 0.6932], ["O", 0.8321, 0.152, 0.6241], ["O", 0.9184, 0.1164, 0.8159], ["Si", 0.4823, 0.7854, 0.8932], ["Si", 0.7769, 0.3363, 0.6998], ["O", 0.8716, 0.4881, 0.8759], ["O", 0.2947, 0.6345, 0.9654], ["O", 0.3834, 0.9394, 0.686], ["O", 0.4768, 0.6496, 0.9113], ["In", 0.0458, 0.3762, 0.6513], ["O", 0.1716, 0.3543, 0.9659], ["O", 0.8716, 0.9987, 0.6634], ["O", 0.8472, 0.6874, 0.9631], ["O", 0.0291, 0.0231, 0.6218], ["In", 0.0161, 0.8603, 0.9345], ["Si", 0.3518, 0.7994, 0.7953], ["In", 0.2987, 0.8458, 0.6467], ["Si", 0.5548, 0.0493, 0.6891], ["O", 0.8948, 0.4221, 0.6744], ["O", 0.1037, 0.5176, 0.8477], ["O", 0.1359, 0.8128, 0.6204], ["O", 0.1154, 0.9819, 0.6739], ["O", 0.1687, 0.5635, 0.9183], ["O", 0.5618, 0.2601, 0.8631], ["O", 0.0137, 0.3065, 0.9262], ["Si", 0.434, 0.1378, 0.8834], ["O", 0.87, 0.77, 0.6904], ["O", 0.0985, 0.8486, 0.7252], ["O", 0.5088, 0.5468, 0.8603], ["O", 0.2426, 0.1813, 0.7665], ["O", 0.5002, 0.4931, 0.9658], ["O", 0.5847, 0.4851, 0.9077], ["Si", 0.4934, 0.1643, 0.9509], ["O", 0.8208, 0.6752, 0.6222], ["O", 0.6165, 0.2249, 0.684], ["O", 0.9512, 0.7687, 0.797], ["O", 0.1106, 0.2363, 0.8626], ["In", 0.2774, 0.7842, 0.9383], ["O", 0.6618, 0.8252, 0.9644], ["Si", 0.0392, 0.0527, 0.6557], ["O", 0.6757, 0.6553, 0.7281], ["In", 0.8869, 0.4258, 0.8322], ["O", 0.6851, 0.3551, 0.6235], ["O", 0.0105, 0.489, 0.9654], ["O", 0.5043, 0.4988, 0.6225], ["In", 0.0075, 0.4136, 0.8887], ["O", 0.4856, 0.0162, 0.9647], ["O", 0.3417, 0.6431, 0.8034], ["In", 0.5029, 0.3101, 0.6454], ["Si", 0.3448, 0.2526, 0.7389], ["O", 0.5039, 0.9044, 0.8131], ["O", 0.3737, 0.7201, 0.8658], ["O", 0.2224, 0.8201, 0.8094], ["In", 0.4528, 0.6053, 0.6534], ["O", 0.1703, 0.3508, 0.6212], ["O", 0.1601, 0.8413, 0.9661], ["O", 0.0808, 0.1149, 0.9167], ["O", 0.8986, 0.9826, 0.8648], ["In", 0.1884, 0.4353, 0.8164], ["Si", 0.7809, 0.6457, 0.8006], ["Si", 0.2598, 0.3455, 0.6865], ["O", 0.4575, 0.8847, 0.9141], ["In", 0.9232, 0.603, 0.6467], ["O", 0.2459, 0.2992, 0.7192], ["Si", 0.2823, 0.1822, 0.8004], ["Si", 0.1263, 0.4591, 0.9472], ["O", 0.7367, 0.2243, 0.81], ["Si", 0.4566, 0.5074, 0.8937], ["O", 0.587, 0.0224, 0.7224], ["O", 0.1513, 0.8222, 0.9089], ["O", 0.4974, 0.3977, 0.7454], ["O", 0.6407, 0.8561, 0.8773], ["O", 0.9927, 0.3678, 0.794]]}, "structure_after_r2scan": {"lattice_angstrom": [[9.228, 5.328, 0.0], [-9.228, 5.328, 0.0], [0.0, 0.0, 46.654]], "sites_fractional": [["Si", 0.0027, 0.5007, 0.5861], ["Si", 0.1612, 0.8315, 0.586], ["Si", 0.0068, 0.0051, 0.5868], ["Si", 0.1685, 0.3366, 0.587], ["Si", 0.3357, 0.6697, 0.5886], ["Si", 0.332, 0.1654, 0.5877], ["Si", 0.5007, 0.5014, 0.5871], ["Si", 0.6675, 0.838, 0.5869], ["Si", 0.4945, 0.0004, 0.5884], ["Si", 0.6719, 0.3386, 0.5882], ["Si", 0.8319, 0.6706, 0.5876], ["Si", 0.833, 0.1655, 0.5875], ["C", 0.1691, 0.6671, 0.5738], ["C", 0.3301, 0.9992, 0.5736], ["C", 0.1696, 0.1708, 0.5734], ["C", 0.3354, 0.5038, 0.5742], ["C", 0.5002, 0.8359, 0.5744], ["C", 0.5021, 0.3342, 0.5746], ["C", 0.6657, 0.6699, 0.5742], ["C", 0.8363, 0.0019, 0.5742], ["C", 0.6665, 0.1675, 0.5754], ["C", 0.8363, 0.5041, 0.5741], ["C", 0.9976, 0.8353, 0.5733], ["C", 0.9983, 0.332, 0.574], ["Si", 0.1677, 0.6667, 0.5334], ["Si", 0.3327, 0.9998, 0.5335], ["Si", 0.1675, 0.1673, 0.5334], ["Si", 0.3339, 0.5011, 0.5336], ["Si", 0.4994, 0.8334, 0.5337], ["Si", 0.5003, 0.3332, 0.5338], ["Si", 0.6664, 0.6674, 0.5335], ["Si", 0.834, 0.0003, 0.5335], ["Si", 0.6664, 0.1667, 0.5341], ["Si", 0.8337, 0.5007, 0.5336], ["Si", 0.9994, 0.8337, 0.5332], ["Si", 0.9992, 0.3325, 0.5334], ["C", 0.1667, 0.5, 0.52], ["C", 0.3333, 0.8333, 0.52], ["C", 0.1667, 1.0, 0.52], ["C", 0.3333, 0.3333, 0.52], ["C", 0.5, 0.6667, 0.52], ["C", 0.5, 0.1667, 0.52], ["C", 0.6667, 0.5, 0.52], ["C", 0.8333, 0.8333, 0.52], ["C", 0.6667, 1.0, 0.52], ["C", 0.8333, 0.3333, 0.52], ["C", 0.0, 0.6667, 0.52], ["C", 0.0, 0.1667, 0.52], ["Si", 0.1667, 0.5, 0.4795], ["Si", 0.3333, 0.8333, 0.4795], ["Si", 0.1667, 1.0, 0.4795], ["Si", 0.3333, 0.3333, 0.4795], ["Si", 0.5, 0.6667, 0.4795], ["Si", 0.5, 0.1667, 0.4795], ["Si", 0.6667, 0.5, 0.4795], ["Si", 0.8333, 0.8333, 0.4795], ["Si", 0.6667, 1.0, 0.4795], ["Si", 0.8333, 0.3333, 0.4795], ["Si", 0.0, 0.6667, 0.4795], ["Si", 0.0, 0.1667, 0.4795], ["C", 0.1667, 0.6667, 0.4659], ["C", 0.3333, 0.0, 0.4659], ["C", 0.1667, 0.1667, 0.4659], ["C", 0.3333, 0.5, 0.4659], ["C", 0.5, 0.8333, 0.4659], ["C", 0.5, 0.3333, 0.4659], ["C", 0.6667, 0.6667, 0.4659], ["C", 0.8333, 0.0, 0.4659], ["C", 0.6667, 0.1667, 0.4659], ["C", 0.8333, 0.5, 0.4659], ["C", 0.0, 0.8333, 0.4659], ["C", 0.0, 0.3333, 0.4659], ["Si", 0.1667, 0.6667, 0.4255], ["Si", 0.3333, 0.0, 0.4255], ["Si", 0.1667, 0.1667, 0.4255], ["Si", 0.3333, 0.5, 0.4255], ["Si", 0.5, 0.8333, 0.4255], ["Si", 0.5, 0.3333, 0.4255], ["Si", 0.6667, 0.6667, 0.4255], ["Si", 0.8333, 0.0, 0.4255], ["Si", 0.6667, 0.1667, 0.4255], ["Si", 0.8333, 0.5, 0.4255], ["Si", 0.0, 0.8333, 0.4255], ["Si", 0.0, 0.3333, 0.4255], ["C", 1.0, 0.5, 0.4121], ["C", 0.1667, 0.8333, 0.4121], ["C", 0.0, 0.0, 0.4121], ["C", 0.1667, 0.3333, 0.4121], ["C", 0.3333, 0.6667, 0.4121], ["C", 0.3333, 0.1667, 0.4121], ["C", 0.5, 0.5, 0.4121], ["C", 0.6667, 0.8333, 0.4121], ["C", 0.5, 1.0, 0.4121], ["C", 0.6667, 0.3333, 0.4121], ["C", 0.8333, 0.6667, 0.4121], ["C", 0.8333, 0.1667, 0.4121], ["Si", 1.0, 0.5, 0.3715], ["Si", 0.1667, 0.8333, 0.3715], ["Si", 0.0, 0.0, 0.3715], ["Si", 0.1667, 0.3333, 0.3715], ["Si", 0.3333, 0.6667, 0.3715], ["Si", 0.3333, 0.1667, 0.3715], ["Si", 0.5, 0.5, 0.3715], ["Si", 0.6667, 0.8333, 0.3715], ["Si", 0.5, 1.0, 0.3715], ["Si", 0.6667, 0.3333, 0.3715], ["Si", 0.8333, 0.6667, 0.3715], ["Si", 0.8333, 0.1667, 0.3715], ["C", 0.1667, 0.6667, 0.358], ["C", 0.3333, 0.0, 0.358], ["C", 0.1667, 0.1667, 0.358], ["C", 0.3333, 0.5, 0.358], ["C", 0.5, 0.8333, 0.358], ["C", 0.5, 0.3333, 0.358], ["C", 0.6667, 0.6667, 0.358], ["C", 0.8333, 0.0, 0.358], ["C", 0.6667, 0.1667, 0.358], ["C", 0.8333, 0.5, 0.358], ["C", 0.0, 0.8333, 0.358], ["C", 0.0, 0.3333, 0.358], ["H", 0.1667, 0.6667, 0.3351], ["H", 0.3333, 0.0, 0.3351], ["H", 0.1667, 0.1667, 0.3351], ["H", 0.3333, 0.5, 0.3351], ["H", 0.5, 0.8333, 0.3351], ["H", 0.5, 0.3333, 0.3351], ["H", 0.6667, 0.6667, 0.3351], ["H", 0.8333, 0.0, 0.3351], ["H", 0.6667, 0.1667, 0.3351], ["H", 0.8333, 0.5, 0.3351], ["H", 0.0, 0.8333, 0.3351], ["H", 0.0, 0.3333, 0.3351], ["Si", 0.9991, 0.496, 0.0003], ["Si", 0.1645, 0.8341, 0.0015], ["Si", 0.995, 0.0017, 0.9995], ["Si", 0.169, 0.3363, 0.0012], ["Si", 0.327, 0.6592, 0.0004], ["Si", 0.3342, 0.1657, 0.0001], ["Si", 0.4996, 0.4971, 0.0001], ["Si", 0.664, 0.8293, 0.9986], ["Si", 0.4978, 0.9991, 0.0003], ["Si", 0.6628, 0.3285, 0.9994], ["Si", 0.835, 0.6688, 0.9989], ["Si", 0.8368, 0.1633, 0.9999], ["C", 0.1635, 0.6656, 0.0138], ["C", 0.3323, 0.9993, 0.0142], ["C", 0.1661, 0.166, 0.0121], ["C", 0.3345, 0.4993, 0.0144], ["C", 0.496, 0.8304, 0.0119], ["C", 0.4992, 0.3307, 0.0139], ["C", 0.6673, 0.665, 0.0132], ["C", 0.8299, 0.9962, 0.0138], ["C", 0.6683, 0.1646, 0.0127], ["C", 0.8315, 0.4981, 0.0114], ["C", 0.9985, 0.8359, 0.013], ["C", 0.9998, 0.3315, 0.0143], ["Si", 0.1662, 0.6664, 0.0541], ["Si", 0.3333, 0.0, 0.0543], ["Si", 0.1666, 0.1665, 0.0536], ["Si", 0.3337, 0.5001, 0.0543], ["Si", 0.4992, 0.8327, 0.0534], ["Si", 0.5, 0.3329, 0.054], ["Si", 0.6671, 0.6665, 0.0535], ["Si", 0.8326, 0.9989, 0.0539], ["Si", 0.6672, 0.1663, 0.0536], ["Si", 0.8324, 0.4995, 0.0533], ["Si", 0.9991, 0.834, 0.0538], ["Si", 0.9998, 0.3329, 0.0542], ["C", 0.1667, 0.5, 0.0673], ["C", 0.3333, 0.8333, 0.0673], ["C", 0.1667, 1.0, 0.0673], ["C", 0.3333, 0.3333, 0.0673], ["C", 0.5, 0.6667, 0.0673], ["C", 0.5, 0.1667, 0.0673], ["C", 0.6667, 0.5, 0.0673], ["C", 0.8333, 0.8333, 0.0673], ["C", 0.6667, 1.0, 0.0673], ["C", 0.8333, 0.3333, 0.0673], ["C", 0.0, 0.6667, 0.0673], ["C", 0.0, 0.1667, 0.0673], ["Si", 0.1667, 0.5, 0.1079], ["Si", 0.3333, 0.8333, 0.1079], ["Si", 0.1667, 1.0, 0.1079], ["Si", 0.3333, 0.3333, 0.1079], ["Si", 0.5, 0.6667, 0.1079], ["Si", 0.5, 0.1667, 0.1079], ["Si", 0.6667, 0.5, 0.1079], ["Si", 0.8333, 0.8333, 0.1079], ["Si", 0.6667, 1.0, 0.1079], ["Si", 0.8333, 0.3333, 0.1079], ["Si", 0.0, 0.6667, 0.1079], ["Si", 0.0, 0.1667, 0.1079], ["C", 0.1667, 0.6667, 0.1215], ["C", 0.3333, 0.0, 0.1215], ["C", 0.1667, 0.1667, 0.1215], ["C", 0.3333, 0.5, 0.1215], ["C", 0.5, 0.8333, 0.1215], ["C", 0.5, 0.3333, 0.1215], ["C", 0.6667, 0.6667, 0.1215], ["C", 0.8333, 0.0, 0.1215], ["C", 0.6667, 0.1667, 0.1215], ["C", 0.8333, 0.5, 0.1215], ["C", 0.0, 0.8333, 0.1215], ["C", 0.0, 0.3333, 0.1215], ["Si", 0.1667, 0.6667, 0.1619], ["Si", 0.3333, 0.0, 0.1619], ["Si", 0.1667, 0.1667, 0.1619], ["Si", 0.3333, 0.5, 0.1619], ["Si", 0.5, 0.8333, 0.1619], ["Si", 0.5, 0.3333, 0.1619], ["Si", 0.6667, 0.6667, 0.1619], ["Si", 0.8333, 0.0, 0.1619], ["Si", 0.6667, 0.1667, 0.1619], ["Si", 0.8333, 0.5, 0.1619], ["Si", 0.0, 0.8333, 0.1619], ["Si", 0.0, 0.3333, 0.1619], ["C", 1.0, 0.5, 0.1753], ["C", 0.1667, 0.8333, 0.1753], ["C", 0.0, 0.0, 0.1753], ["C", 0.1667, 0.3333, 0.1753], ["C", 0.3333, 0.6667, 0.1753], ["C", 0.3333, 0.1667, 0.1753], ["C", 0.5, 0.5, 0.1753], ["C", 0.6667, 0.8333, 0.1753], ["C", 0.5, 1.0, 0.1753], ["C", 0.6667, 0.3333, 0.1753], ["C", 0.8333, 0.6667, 0.1753], ["C", 0.8333, 0.1667, 0.1753], ["Si", 1.0, 0.5, 0.2159], ["Si", 0.1667, 0.8333, 0.2159], ["Si", 0.0, 0.0, 0.2159], ["Si", 0.1667, 0.3333, 0.2159], ["Si", 0.3333, 0.6667, 0.2159], ["Si", 0.3333, 0.1667, 0.2159], ["Si", 0.5, 0.5, 0.2159], ["Si", 0.6667, 0.8333, 0.2159], ["Si", 0.5, 1.0, 0.2159], ["Si", 0.6667, 0.3333, 0.2159], ["Si", 0.8333, 0.6667, 0.2159], ["Si", 0.8333, 0.1667, 0.2159], ["C", 0.1667, 0.6667, 0.2294], ["C", 0.3333, 0.0, 0.2294], ["C", 0.1667, 0.1667, 0.2294], ["C", 0.3333, 0.5, 0.2294], ["C", 0.5, 0.8333, 0.2294], ["C", 0.5, 0.3333, 0.2294], ["C", 0.6667, 0.6667, 0.2294], ["C", 0.8333, 0.0, 0.2294], ["C", 0.6667, 0.1667, 0.2294], ["C", 0.8333, 0.5, 0.2294], ["C", 0.0, 0.8333, 0.2294], ["C", 0.0, 0.3333, 0.2294], ["H", 0.1667, 0.6667, 0.2523], ["H", 0.3333, 0.0, 0.2523], ["H", 0.1667, 0.1667, 0.2523], ["H", 0.3333, 0.5, 0.2523], ["H", 0.5, 0.8333, 0.2523], ["H", 0.5, 0.3333, 0.2523], ["H", 0.6667, 0.6667, 0.2523], ["H", 0.8333, 0.0, 0.2523], ["H", 0.6667, 0.1667, 0.2523], ["H", 0.8333, 0.5, 0.2523], ["H", 0.0, 0.8333, 0.2523], ["H", 0.0, 0.3333, 0.2523], ["O", 0.2975, 0.3723, 0.9004], ["O", 0.0061, 0.4967, 0.6216], ["Si", 0.0947, 0.8467, 0.8165], ["O", 0.767, 0.5211, 0.8261], ["O", 0.2452, 0.4814, 0.6774], ["Si", 0.759, 0.0638, 0.731], ["Si", 0.863, 0.1897, 0.7942], ["O", 0.8196, 0.7865, 0.9092], ["O", 0.4237, 0.3863, 0.6753], ["O", 0.3635, 0.8147, 0.7609], ["Si", 0.9501, 0.1275, 0.9397], ["O", 0.7441, 0.5408, 0.7719], ["O", 0.6828, 0.7059, 0.8088], ["O", 0.0542, 0.7873, 0.8487], ["Si", 0.6681, 0.5023, 0.741], ["Si", 0.1904, 0.2046, 0.8912], ["In", 0.2126, 0.7784, 0.8699], ["In", 0.5292, 0.715, 0.8325], ["O", 0.8591, 0.1572, 0.9656], ["O", 0.3288, 0.1594, 0.6226], ["O", 0.3404, 0.6784, 0.6252], ["O", 0.1561, 0.0187, 0.8136], ["O", 0.2961, 0.312, 0.8158], ["O", 0.3517, 0.1622, 0.9647], ["O", 0.8368, 0.2248, 0.7146], ["O", 0.868, 0.2182, 0.8621], ["In", 0.5327, 0.0984, 0.8273], ["O", 0.7504, 0.4355, 0.7208], ["Si", 0.7987, 0.9113, 0.8936], ["O", 0.0875, 0.7203, 0.6741], ["O", 0.6441, 0.0041, 0.6667], ["O", 0.6709, 0.8565, 0.6226], ["Si", 0.7498, 0.9973, 0.6435], ["O", 0.4323, 0.165, 0.8004], ["Si", 0.7324, 0.7734, 0.7041], ["O", 0.1191, 0.2141, 0.6688], ["O", 0.488, 0.1533, 0.9168], ["O", 0.6388, 0.3009, 0.9641], ["O", 0.4812, 0.9962, 0.623], ["O", 0.2874, 0.1362, 0.8819], ["O", 0.6059, 0.7343, 0.6813], ["In", 0.3116, 0.9229, 0.7329], ["O", 0.7849, 0.9335, 0.72], ["Si", 0.9426, 0.1275, 0.851], ["In", 0.6554, 0.6512, 0.9424], ["In", 0.6883, 0.4826, 0.869], ["O", 0.4048, 0.9901, 0.865], ["O", 0.38, 0.1311, 0.7238], ["O", 0.9881, 0.0122, 0.9629], ["O", 0.8036, 0.1, 0.7645], ["O", 0.8171, 0.0289, 0.9172], ["Si", 0.0437, 0.8241, 0.6926], ["O", 0.8326, 0.1496, 0.6241], ["O", 0.9192, 0.1074, 0.8163], ["Si", 0.48, 0.7764, 0.8935], ["Si", 0.7789, 0.3289, 0.7003], ["O", 0.8742, 0.4785, 0.8757], ["O", 0.2944, 0.6303, 0.9654], ["O", 0.3852, 0.9322, 0.6862], ["O", 0.4761, 0.6418, 0.9116], ["In", 0.0469, 0.3725, 0.6509], ["O", 0.1708, 0.3506, 0.966], ["O", 0.8728, 0.996, 0.6635], ["O", 0.8475, 0.6848, 0.9634], ["O", 0.0278, 0.0198, 0.6216], ["In", 0.0156, 0.8582, 0.9358], ["Si", 0.3542, 0.7886, 0.7946], ["In", 0.2996, 0.8457, 0.6462], ["Si", 0.557, 0.0427, 0.6894], ["O", 0.895, 0.4152, 0.6747], ["O", 0.1038, 0.4982, 0.8474], ["O", 0.1366, 0.8129, 0.6203], ["O", 0.1142, 0.9748, 0.6736], ["O", 0.1686, 0.5577, 0.9182], ["O", 0.5636, 0.2555, 0.8629], ["O", 0.0154, 0.301, 0.9264], ["Si", 0.4375, 0.1336, 0.8835], ["O", 0.8691, 0.7617, 0.6899], ["O", 0.0986, 0.8406, 0.7246], ["O", 0.5118, 0.5413, 0.8607], ["O", 0.2444, 0.1779, 0.7668], ["O", 0.4978, 0.4903, 0.9658], ["O", 0.5878, 0.4798, 0.9079], ["Si", 0.4935, 0.1618, 0.9511], ["O", 0.8208, 0.673, 0.6224], ["O", 0.6184, 0.2178, 0.6851], ["O", 0.9518, 0.759, 0.7969], ["O", 0.1099, 0.2251, 0.863], ["In", 0.2755, 0.7801, 0.9393], ["O", 0.6611, 0.8225, 0.9643], ["Si", 0.0399, 0.0481, 0.6554], ["O", 0.679, 0.6483, 0.7284], ["In", 0.8901, 0.4182, 0.8321], ["O", 0.6861, 0.3551, 0.6236], ["O", 0.0105, 0.486, 0.9653], ["O", 0.5027, 0.497, 0.6224], ["In", 0.0088, 0.4032, 0.8888], ["O", 0.4853, 0.0135, 0.9647], ["O", 0.3438, 0.6327, 0.8033], ["In", 0.5014, 0.3096, 0.6442], ["Si", 0.3452, 0.2447, 0.7388], ["O", 0.5041, 0.895, 0.8131], ["O", 0.3724, 0.7124, 0.8659], ["O", 0.2227, 0.8079, 0.8076], ["In", 0.4511, 0.6036, 0.6531], ["O", 0.1716, 0.3484, 0.6213], ["O", 0.1596, 0.8398, 0.9663], ["O", 0.0816, 0.1082, 0.9169], ["O", 0.8961, 0.9717, 0.865], ["In", 0.1919, 0.4232, 0.8162], ["Si", 0.7815, 0.6371, 0.8009], ["Si", 0.2623, 0.341, 0.6864], ["O", 0.4517, 0.876, 0.9137], ["In", 0.918, 0.5938, 0.6464], ["O", 0.2477, 0.2928, 0.7191], ["Si", 0.2853, 0.1717, 0.8003], ["Si", 0.1269, 0.4559, 0.9475], ["O", 0.7408, 0.2174, 0.8098], ["Si", 0.459, 0.5007, 0.8941], ["O", 0.5895, 0.0138, 0.7225], ["O", 0.1503, 0.8198, 0.9096], ["O", 0.4989, 0.389, 0.7451], ["O", 0.6393, 0.8498, 0.8778], ["O", 0.998, 0.3572, 0.7932]]}, "definitions": "The barrier for holes is the channel's valence edge less the insulator's, and that for electrons is the insulator's conduction edge less the channel's. By our own rule, the glass's valence edge passes over one filled level for every 20 anions, which in oxides usually puts it 0.2 to 0.7 eV under the highest, and with nitrogen can put it further. Its conduction edge passes over up to as many empty levels that are spread over fewer than ten atoms.", "run_times": ["r²SCAN and HSE06 on the channel's crystal (8 atoms): 8 s on 16 vCPUs (Intel Xeon).", "melt, quench and vibrations of the glass with PET-MAD, 6 runs (112 atoms): 920 to 2,417 s each on 4 vCPUs (AMD EPYC, Intel Xeon).", "r²SCAN relaxation of the glass in the DFT code, 6 runs (112 atoms): 175 to 340 s each on 16 vCPUs (AMD EPYC, Intel Xeon).", "levels of the glass in the DFT code, once with HSE06 and twice with dielectric-dependent PBE0, 6 runs (112 atoms): 229 to 602 s each on 16 vCPUs (AMD EPYC, Intel Xeon).", "melt and quench of the insulator on the channel with PET-MAD, 10 runs (292 atoms): 1,297 to 2,616 s each on 16 vCPUs (AMD EPYC).", "r²SCAN relaxation of the stack in the DFT code, 10 runs (388 atoms): 229 to 1,146 s each on 16 vCPUs (AMD EPYC, Intel Xeon)."]}